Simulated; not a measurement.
{"formula": "K5CuO2S", "space_group": "P4/mmm", "property": "Bader charges", "method": {"name": "r²SCAN+rVV10, with Bader's analysis of the density", "program": "our DFT code", "known_error": "In our tests on over 100 crystals, our DFT code's and VASP's mean charges of an element differed by 0.01 e in the median, and by about 0.3 e at most, in perchlorates, where our DFT code's match a calculation with all the electrons."}, "notes": ["A Bader charge is not an oxidation state: in a salt it's usually smaller, and in an alloy it also counts how the atoms share the space.", "Our own script averages the atoms' charges, and gives any maximum of the density on a bond between two like atoms of a non-metal or metalloid to those atoms.", "The remaining notes are on the crystal's structure and ground state.", "r²SCAN binds monovalent Cu in oxides too weakly against divalent Cu and the metal, by about 0.1 eV for each Cu atom in our test against measurement. So it makes Cu₂O unstable against CuO and Cu, though the real one is stable.", "r²SCAN+rVV10 puts Cu's and Ag's filled d levels too high, so such a compound's gap is typically 0.6 to 1.1 eV too narrow, and can close."], "structure": {"cell": {"a": 5.177, "c": 8.696}, "sites": [["K", "1a", 0, 0, 0], ["K", "4i", 0, 0.5, 0.2497], ["Cu", "1b", 0, 0, 0.5], ["O", "2g", 0, 0, 0.2954], ["S", "1c", 0.5, 0.5, 0]], "relaxed_in": "r²SCAN+rVV10", "starting_structure": "a calculated one, made by putting other elements into a structure from the Materials Project or the Crystallography Open Database and relaxing it with the learned potential PET-OMat"}, "values": {"mean_charges_e": {"K": 0.79, "Cu": 0.29, "O": -1.34, "S": -1.56}, "mean_basin_volumes_Å3": {"K": 21.9, "Cu": 30.8, "O": 17.0, "S": 46.1}}, "ground_state": {"method": "r²SCAN+rVV10", "program": "our DFT code", "energy_above_hull_meV_per_atom": 4, "magnetic_order": "none"}, "notes_on_the_results": {"notes": ["The basins leave out 5% of the cell, where the density is under 0.001 electrons per bohr³."]}, "run_times": {"this_property": ["Our DFT code, r²SCAN+rVV10 single point with Bader charges (9 atoms, 150 k-points): 21 s on 4 vCPUs (Intel Xeon)."]}}